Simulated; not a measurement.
{"material": "amorphous Ge₃₄Te₅₇S₉", "family": "selector and phase-change alloys", "design": {"base": "Te", "second": "Ge", "second_percent": 34, "third": "S", "third_percent": 9, "fourth": null, "fourth_percent": 0}, "nominal_atomic_percent": {"Ge": 34.0, "S": 9.0, "Te": 57.0}, "method": "One cell of this glass, which learned potentials quenched from the melt and DFT then relaxed. One cell's values scatter about the glass's. The melts were cooled under a load, which was chosen to bring six trial glasses near their measured densities. So fast a quench leaves more disorder than a real glass has, and the composition may really crystallise or unmix. VASP then calculated the cells in r²SCAN+rVV10 at one k-point, without spin. A cell counts as relaxed if no force is over 0.15 eV/Å. A learned potential proposes how the ions follow a strain or a field, and directions in which it slides are pinned. That can leave one cell's modulus a fifth too high. The moduli are Voigt's averages, an upper bound. Neighbours are counted within 0.4 Å of the sum of their covalent radii but not across four-membered rings, and their means are over the atoms. The mean bond length averages each kind of bond's median. The formation energy is from the elements' crystals and molecules, whose runs had their own cutoff and k-meshes, with no correction. The electrons' responses are plain r²SCAN's. The spectrum is of independent electrons on a finer mesh, with the empty bands raised by HSE06's shift. Tauc's line is fitted where α is 100,000 to 400,000 per cm. The index is at 1550 nm, from that spectrum alone. The index leaves out the defects' absorption, below the Tauc gap or under 0.25 eV in r²SCAN. A nearly gapless cell's index can be a fifth from the others'.", "check_against_measurements": {"summary": "Against measurements on chalcogenide films and glasses, this method's mean error, and its root-mean-square error in a change, were: density 3% low and 4% (32 cases, and 1 with no value); Young's modulus 14% low and 20% (32 cases); index 7% high and 11% (18 cases); dielectric constant κ 4% high and 24% (8 cases, and 2 with no value); Tauc gap 22% low and 29% (27 cases). Over amorphous materials of all sorts, they were 1% high and 2% for 50 bond lengths, and 1% high and 13% for 53 coordination numbers. Between like materials the Tauc gap did no better than predicting no change. There were too few cases to judge dielectric constant κ. No formation energy or thermal conductivity was compared.", "properties": {"density": {"bar": "met", "least_change_taken_as_resolved": "10%"}, "Young's modulus": {"bar": "missed, with an error in a change of 20%, against a bar of 13% and 44% for predicting no change", "least_change_taken_as_resolved": "22%"}, "refractive index": {"bar": "missed, with an error in a change of 11%, against a bar of 3.5% and 22% for predicting no change", "least_change_taken_as_resolved": "13%"}, "mean bond length": {"bar": "missed, with an error in a change of 2.7% among films, against a bar of 2% and 22% for predicting no change", "least_change_taken_as_resolved": "4%"}, "mean coordination number": {"bar": "missed, with an error in a change of 13% (15% among films), against a bar of 10% and 69% for predicting no change", "least_change_taken_as_resolved": "17%"}}, "failed": {"Tauc gap, between like materials": "an error in a change of 29%, against a bar of 9% and 24% for predicting no change"}}, "atoms_in_the_cell": {"Ge": 34, "S": 9, "Te": 57}, "density_g_per_cm3": 5.034, "youngs_modulus_gpa": 17.355, "mean_coordination": 2.7, "mean_bond_length_angstrom": 2.607, "formation_energy_ev_per_atom": 0.019, "bulk_modulus_gpa": 14.622, "shear_modulus_gpa": 6.664, "failures": [], "structure_from_the_learned_potential": {"cubic_cell_side_angstrom": 14.761, "positions_angstrom": {"Ge": [[2.813, 3.489, 1.459], [10.782, 7.211, 9.064], [4.318, 4.65, 10.737], [13.717, 13.929, 12.89], [13.601, 8.68, 11.012], [11.947, 5.734, 12.724], [1.069, 11.116, 0.685], [5.085, 12.08, 2.052], [3.8, 9.356, 4.023], [1.852, 1.609, 9.03], [7.922, 9.828, 14.565], [2.5, 14.135, 12.934], [3.862, 5.499, 4.572], [8.294, 13.992, 9.127], [10.096, 0.18, 11.795], [7.474, 9.391, 10.898], [3.316, 13.822, 1.461], [6.08, 12.079, 4.324], [9.396, 10.813, 3.496], [5.253, 4.381, 7.743], [3.795, 9.712, 10.244], [14.266, 13.664, 10.264], [11.944, 1.035, 8.564], [12.902, 10.124, 3.279], [6.05, 2.566, 3.519], [10.349, 5.283, 1.45], [13.928, 4.33, 0.958], [5.592, 11.582, 8.324], [11.095, 12.33, 0.498], [3.535, 7.858, 7.493], [1.505, 8.52, 3.757], [5.784, 7.894, 12.241], [7.143, 13.774, 5.81], [3.91, 2.832, 14.018]], "S": [[7.422, 10.256, 4.396], [3.559, 5.603, 8.724], [5.225, 8.705, 8.797], [9.05, 12.807, 6.496], [8.947, 9.93, 12.599], [6.077, 5.696, 11.633], [4.497, 9.885, 1.982], [1.29, 5.062, 0.977], [4.286, 3.664, 5.854]], "Te": [[4.785, 0.491, 13.372], [5.37, 7.554, 5.274], [1.326, 6.099, 4.747], [0.406, 10.752, 11.164], [10.025, 9.38, 1.365], [11.127, 10.146, 5.228], [1.315, 12.54, 2.802], [8.353, 11.276, 8.368], [1.017, 8.536, 1.19], [7.775, 13.863, 11.819], [8.589, 6.577, 10.219], [7.363, 1.946, 1.2], [8.002, 4.433, 4.615], [12.616, 12.951, 2.727], [12.942, 8.033, 13.426], [11.267, 13.584, 9.817], [13.329, 2.336, 2.467], [10.525, 2.681, 1.858], [6.418, 7.737, 14.756], [7.707, 5.474, 7.369], [11.199, 3.182, 5.656], [12.655, 6.419, 1.863], [12.428, 5.299, 10.061], [11.831, 9.545, 9.336], [10.552, 6.691, 6.562], [8.102, 1.138, 4.76], [13.644, 11.425, 13.958], [4.745, 5.113, 2.167], [9.828, 2.708, 11.402], [1.695, 14.738, 6.856], [6.373, 3.804, 14.143], [5.43, 2.583, 9.614], [13.325, 3.63, 13.306], [11.497, 0.145, 14.042], [9.779, 13.364, 2.807], [1.896, 2.102, 3.501], [2.349, 4.068, 12.297], [14.747, 9.962, 5.251], [2.353, 13.998, 10.309], [12.497, 0.516, 6.104], [1.759, 10.261, 8.722], [13.632, 3.988, 6.678], [10.002, 2.763, 8.533], [8.685, 6.619, 3.029], [14.019, 1.688, 10.048], [13.324, 6.741, 6.23], [7.022, 12.238, 0.318], [5.672, 14.338, 7.861], [3.032, 11.689, 13.805], [9.539, 5.814, 13.758], [3.17, 8.083, 12.126], [4.055, 0.417, 3.762], [0.672, 0.55, 14.33], [3.929, 11.366, 5.65], [14.271, 13.119, 7.234], [0.129, 6.584, 10.112], [5.41, 11.586, 11.126]]}}, "structure_relaxed_by_dft": {"cubic_cell_side_angstrom": 14.902, "positions_angstrom": {"Ge": [[2.873, 3.504, 1.436], [10.853, 7.338, 9.156], [4.442, 4.657, 10.833], [13.649, 14.171, 13.014], [13.766, 8.785, 11.106], [12.076, 5.807, 12.875], [1.047, 11.198, 0.62], [5.168, 12.258, 2.092], [3.823, 9.453, 3.867], [1.848, 1.694, 9.166], [8.012, 9.945, 14.7], [2.373, 14.288, 13.06], [3.829, 5.563, 4.58], [8.448, 14.134, 9.174], [10.072, 0.207, 12.076], [7.646, 9.358, 10.987], [3.284, 13.937, 1.47], [6.23, 12.122, 4.386], [9.558, 10.846, 3.556], [5.167, 4.506, 7.786], [3.847, 9.745, 10.233], [14.448, 13.812, 10.344], [12.035, 1.031, 8.821], [13.048, 10.134, 3.285], [6.02, 2.469, 3.65], [10.497, 5.535, 1.455], [14.087, 4.385, 0.973], [5.754, 11.666, 8.405], [11.258, 12.432, 0.585], [3.727, 8.632, 7.11], [1.525, 8.581, 3.647], [5.938, 7.863, 12.328], [7.304, 13.826, 5.882], [4.02, 2.859, 14.158]], "S": [[7.556, 10.29, 4.379], [3.782, 5.832, 9.021], [5.347, 8.928, 8.687], [9.208, 12.836, 6.61], [9.0, 10.108, 12.713], [6.193, 5.606, 11.888], [4.597, 10.062, 1.886], [1.322, 5.093, 1.023], [4.035, 3.792, 5.983]], "Te": [[4.676, 0.41, 13.66], [5.411, 7.633, 5.09], [1.312, 6.181, 4.67], [0.484, 10.818, 11.337], [10.102, 9.418, 1.402], [11.296, 10.14, 5.264], [1.335, 12.52, 2.811], [8.493, 11.336, 8.489], [1.081, 8.605, 1.069], [7.638, 14.367, 11.772], [8.695, 6.729, 10.344], [7.237, 1.778, 1.285], [8.072, 4.479, 4.515], [12.808, 13.05, 2.81], [13.04, 8.143, 13.51], [11.348, 13.724, 10.178], [13.266, 2.539, 2.6], [10.592, 2.935, 1.841], [6.553, 7.808, 14.863], [7.625, 5.346, 7.143], [11.25, 3.008, 5.842], [12.871, 6.563, 1.792], [12.518, 5.43, 10.218], [12.019, 9.633, 9.381], [10.619, 6.684, 6.674], [8.173, 1.076, 4.81], [13.787, 11.563, 13.997], [4.804, 5.122, 2.217], [10.104, 2.754, 11.64], [1.674, 0.053, 6.982], [6.504, 3.726, 14.345], [5.505, 2.624, 9.569], [13.455, 3.673, 13.478], [11.392, 0.113, 14.392], [9.976, 13.4, 2.925], [1.94, 2.203, 3.504], [2.47, 4.067, 12.415], [0.003, 9.936, 5.217], [2.355, 14.185, 10.397], [12.532, 0.431, 6.352], [1.704, 10.15, 8.818], [13.703, 3.964, 6.72], [10.033, 2.721, 8.789], [8.844, 6.856, 3.046], [14.157, 1.72, 10.245], [13.329, 6.711, 6.203], [7.072, 12.345, 0.237], [5.837, 14.445, 7.942], [3.041, 11.847, 13.92], [9.648, 6.022, 13.894], [3.336, 8.111, 12.151], [3.971, 0.353, 3.819], [0.568, 0.527, 14.534], [4.082, 11.243, 5.781], [14.497, 13.23, 7.519], [0.102, 6.665, 10.174], [5.352, 11.707, 11.108]]}}, "run_times": ["melt and quench on a learned NEP in LAMMPS, and an anneal on PET-MAD-S 1.6, 6 runs (100 atoms): 1,023 to 1,437 s each on 4 vCPUs (AMD EPYC).", "r²SCAN+rVV10 relaxation in VASP, 6 runs (100 atoms): 655 to 1,507 s each on 16 vCPUs (AMD EPYC, Intel Xeon).", "r²SCAN response to a field in VASP, 4 runs (100 atoms): 2,412 to 4,969 s each on 16 vCPUs (AMD EPYC, Intel Xeon).", "r²SCAN+rVV10 force constants in VASP, 4 runs (100 atoms): 624 to 947 s each on 16 vCPUs (AMD EPYC, Intel Xeon).", "r²SCAN+rVV10 elastic constants in VASP, 6 runs (100 atoms): 703 to 1,587 s each on 16 vCPUs (AMD EPYC, Intel Xeon).", "HSE06 levels in VASP, 4 runs (100 atoms): 206 to 367 s each on 16 vCPUs (AMD EPYC).", "r²SCAN optical spectrum in VASP, 4 runs (100 atoms): 651 to 1,021 s each on 16 vCPUs (AMD EPYC, Intel Xeon)."]}